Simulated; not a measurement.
{"formula": "Na2HfSi2O7", "space_group": "P-1", "property": "point defect", "of": {"defect": "Si on Hf's site"}, "method": {"name": "r²SCAN supercell at one k-point, searched from several starting structures in PBEsol, relaxed in VASP, given its energies by single points in our DFT code, corrected for its size, and set against HSE06's band edges", "program": "VASP 6.6.1 for the supercells' structures, with our DFT code for their energies, our DFT code for the band edges and the permittivity, and pydefect 0.10.1 for the correction", "known_error": "This sort of defect wasn't checked systematically, but donors' levels deeper than 0.1 eV were 0.4 eV from measured ones on average, and anion vacancies' 0.6 eV, and localised holes were up to 0.8 eV too deep; formation energies were 0.5 eV off for Schottky and Frenkel pairs, nearly all in halides, and a like calculation of neutral oxygen vacancies was 0.8 eV off. All those tests but the oxygen vacancies' had VASP's energies for the supercells, and not our DFT code's. The cells weren't relaxed again in our DFT code, which would usually change the energies only slightly. A capture's relaxation and emission peak are more sensitive to that."}, "notes": ["Charges from +2 to −2 were calculated, in a supercell of 96 atoms whose images lie 10.6 Å apart. There, at one mean-value k-point, away from Γ, VASP relaxed 18 defect structures with PBEsol, and then, with r²SCAN, the best at each charge that the defect held. A relaxation stops, often at its first step in the second functional, once it is predicted to gain under 4 meV more in the first or 8 meV in the second, and that gain is counted. One that runs out of steps may have up to 50 meV left. The size correction (after Kumagai and Oba) uses a static permittivity of 8.0 to 12.0 by axis.", "O₂ is taken as no richer than at 1000 K and 1 bar, and all else is at 0 K.", "An electron that might trap itself beside it wasn't sought. Only the nearest neighbours are listed, so longer bonds may be left out. HSE06 often makes so wide a gap too narrow, by a few tenths of an eV or, in the widest, by over 2 eV, so levels may lie further from one edge or both than is given, and one just inside the true gap may be missed. The edges' error also passes into the formation energies of charged states, and of those with a shallow or localised carrier.", "The remaining notes are on the crystal's structure and ground state.", "The gap in r²SCAN is typically 20 to 30% too narrow, by our tests."], "caution": "Some of these results are doubtful; see the notes after them.", "structure": {"cell": {"a": 5.43, "b": 6.558, "c": 8.839, "alpha": 70.98, "beta": 87.72, "gamma": 86.04}, "sites": [["Na", "2i", 0.2399, 0.3875, 0.1057], ["Na", "2i", 0.2604, 0.1539, 0.5072], ["Hf", "2i", 0.2783, 0.7925, 0.2725], ["Si", "2i", 0.1867, 0.5606, 0.6643], ["Si", "2i", 0.2737, 0.8516, 0.8549], ["O", "2i", 0.0363, 0.0092, 0.7863], ["O", "2i", 0.0978, 0.5062, 0.326], ["O", "2i", 0.2196, 0.6139, 0.8348], ["O", "2i", 0.2167, 0.7804, 0.5138], ["O", "2i", 0.3218, 0.7849, 0.0438], ["O", "2i", 0.3879, 0.3713, 0.6627], ["O", "2i", 0.4738, 0.0701, 0.2463]], "relaxed_in": "r²SCAN", "starting_structure": "a calculated one from the Materials Cloud three-dimensional crystals database, as copied in the data set Massive Atomic Diversity"}, "values": {"host_band_gap_eV": 6.48, "stable_charges": [1, 0], "further_charges_may_be_stable": true, "transition_levels": [{"charges": "+1/0", "above_valence_band_eV": 1.44, "below_conduction_band_eV": 5.04, "kind": "hole localised at the defect"}], "formation_energy_with_fermi_level_at_valence_band_top_eV": {"+1": 0.36, "0": 1.79}, "formation_energy_with_fermi_level_in_mid_gap_eV": 1.79, "growth_for_these_energies": {"favours_the_defect": "most", "chemical_potentials_from_elements_at_0_K_eV": {"Si": 0.0, "Hf": -2.69}, "in_equilibrium_with": ["solid Na₂HfSi₄O₁₁ (structure by analogy)", "solid Na₂Si₂O₅ from the Materials Project"]}, "opposite_growth": {"chemical_potentials_from_elements_at_0_K_eV": {"Si": 0.0, "Hf": -1.98}, "in_equilibrium_with": ["solid Na₄Hf₂Si₃O₁₂ from the Materials Project", "solid HfO₂ from the Materials Project"], "adds_to_formation_energy_eV": 0.71}, "unpaired_electrons": {"+1": 1, "0": 0}, "capture_of_a_carrier": {"charge_before": 1, "captures": "electron", "zero_phonon_line_eV": 5.04, "relaxation_energy_eV": 2.01, "mean_phonon_energy_meV": 66, "huang_rhys_factor": 30.6, "classical_barrier_to_nonradiative_capture_eV": 1.14, "emission_peak_if_radiative_eV": 3.03, "emission_width_at_300_K_eV": 0.93}}, "ground_state": {"method": "r²SCAN", "program": "our DFT code", "energy_above_hull_meV_per_atom": 0, "magnetic_order": "none"}, "notes_on_the_results": {"notes": ["Aligned by the mean electrostatic potential, HSE06's valence-band top lies 0.79 eV below r²SCAN's, and its conduction-band bottom 0.27 eV above r²SCAN's, whose gap is 5.41 eV with the supercell's settings. These values leave out spin–orbit coupling, which hardly changes the ground state's gap. Unless it is said below, a deep level stays put while those edges move, so its depth changes by that edge's shift.", "The formation energies and levels are from single points in our DFT code with r²SCAN, at the same k-point, on the structures that VASP relaxed: the perfect cell's and the defect's at charges of +2, +1, 0, −1 and −2, and also as the trapped hole distorts it. The elements' energies are our DFT code's too, as the chemical potentials are. The structures, the spins, the orbitals that decide which states count and the relaxation that follows a capture are VASP's. So are r²SCAN's own gap and band edges above, and the energy by which the perfect crystal traps a carrier, which therefore compares only roughly with the energies here.", "At the level (+1/0) the hole is localised on a single O (one with 1 Na and 2 Si neighbours). Its energy is taken from the orbital that it empties, in the distorted cell with that orbital filled, since r²SCAN would spread it out, and moves with the valence-band top from r²SCAN to HSE06.", "At a charge of 0, it has 6 O at 1.80 to 1.89 Å, where Hf had 6 O at 2.04 to 2.12 Å. At a charge of −2, it has 3 O at 1.76 to 1.83 Å, where Hf had 6 O at 2.04 to 2.12 Å (of which 3 O are now 2.87 to 3.03 Å away), and lies 0.7 Å off the site, and one Na atom has moved 1.7 Å towards the defect's site. At a charge of +1 the defect has the localised hole. 85% of its orbital is on one O. The O's 2 bonds to Si, of 1.61 to 1.80 Å, lengthen by between 0.06 and 0.68 Å, and its bond to Na, of 2.52 Å, shortens by 0.08 Å. The O moves 0.37 Å relative to those neighbours. A bond breaks between one O and one Si, which part from 1.80 to 2.48 Å.", "At a charge of +1 the defect can capture an electron from the conduction-band bottom, which frees 5.04 eV. The atoms then move, by 4.5 amu^½ Å in mass-weighted distance, and give 2.01 eV to phonons, so the emission peaks at 3.03 eV. Of that relaxation, 0.45 eV is the correction for the cell's size, mostly for the ions' polarisation beyond it. The motion and its forces are only those within the cell. By the forces that set off that motion, the phonons' mean energy is 66 meV, and so the Huang–Rhys factor is 31. That makes the band 0.86 eV wide at half its height in the cold, and 0.93 eV at 300 K. The two states' parabolas cross 1.1 eV up, which is the classical barrier to capture without light. Any error in HSE06's gap passes into these energies. Stiff modes rule the phonons' mean energy, so the Huang–Rhys factor is a lower bound. The electron is taken from its band's edge, though by this method it first traps itself in this crystal, by perhaps 0.18 eV, which would lower the zero-phonon line by as much. In our tests in GaN, this method's emission peaks were 0.15 to 0.9 eV too low.", "At a charge of −2, but for the move of the conduction-band bottom to HSE06's, electrons are bound hardly more deeply than in the perfect crystal, if at all, and may lie on the host. So that charge isn't counted. By this method a hole also traps itself in the perfect crystal, by 1.02 eV, so no more than the rest of its depth binds it to the defect. Whether a charge more negative than 0 is stable isn't known, since that turns on an energy that this method can't give.", "These numbers aren't settled, and are only for information. With the Fermi level at the valence-band top, the formation energy came out at 8.54 eV at a charge of −1 and 14.19 eV at −2. Counted from the valence-band top, the runs put the level (0/−2) at 6.20 eV.", "With the Fermi level at the valence-band top, the formation energy is 1.61 eV at a charge of +2. By these runs that charge is never stable, and in a larger cell the defect may not keep it."]}, "run_times": {"this_property": ["Our DFT code, r²SCAN single point (24 atoms, 45 k-points): 7 s on 16 vCPUs (AMD EPYC).", "Our DFT code, HSE06 single point (24 atoms, 18 k-points): 53 s on 16 vCPUs (AMD EPYC).", "Our DFT code, r²SCAN single point with band energies (24 atoms, 72 k-points, bands at 4 k-points): 9 s on 16 vCPUs (AMD EPYC).", "Our DFT code, r²SCAN DFPT Γ-point phonons, permittivity and Born charges with their ground state (24 atoms, 45 k-points, further k-points of its own for the field's response): 70 s on 16 vCPUs (AMD EPYC).", "pydefect, finite-size charge corrections, 26 runs: 2 to 6 s each on 4 vCPUs, summing to 64 s.", "Our DFT code, r²SCAN single point, 7 runs (96 atoms, 1 k-point): from 15 s to 2.1 min (spin-polarised, charged cell) on 4 vCPUs, summing to 5.7 min.", "Our DFT code, r²SCAN single point with band energies (24 atoms, 72 k-points, bands at 14 k-points): 69 s on 4 vCPUs (Intel Xeon).", "Its runs, timed or not, include those on the perfect crystal, and any on an element, but not those behind its hull of competing phases."]}}